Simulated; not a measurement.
{"formula": "Li2CaBr4", "space_group": "C2/m", "property": "refractive index and optical absorption", "method": {"name": "r²SCAN+rVV10 by independent particles, moved to HSE06's gap, without excitons, local fields, phonons or spin–orbit coupling", "program": "dft", "known_error": "In our tests on 54 crystals with direct gaps over 1.2 eV, it missed the refractive index measured below the gap by 3% on average, while Abbe numbers were about a quarter too high, and absorption near the edge was often only half the measured."}, "notes": ["The onsets rest on HSE06's gap, which is too narrow in such halides, and leave out excitons, which lower a real edge and so take back part of that error. In our tests on five, that gap lay from 1.5 eV under the measured edge of absorption to 0.3 above it.", "The remaining notes are on the crystal's structure and ground state.", "The gap of a halide in r²SCAN+rVV10 is typically 25 to 35% too narrow, by our tests."], "caution": "Some of these results are doubtful; see the notes after them.", "values": {"refractive_index_at_long_wavelengths": 1.73, "electronic_permittivity": 2.99, "refractive_index_at_589_nm": 1.76, "refractive_index_at_589_nm_by_polarisation": {"at 26° from c": 1.75, "at 11° from a": 1.76, "along b": 1.77}, "birefringence_at_long_wavelengths": 0.017, "birefringence_at_589_nm": 0.019, "abbe_number": 36, "onset_of_direct_absorption_at_1_per_μm_eV": 6.04, "onset_above_band_gap_eV": 0.11, "onset_of_direct_absorption_at_10_per_μm_eV": 6.45, "direct_absorption_at_589_nm_per_μm": 0, "efficiency_of_an_ideal_solar_cell_0.5_μm_thick_by_direct_absorption_percent": 0.0}, "structure": {"cell": {"a": 13.595, "b": 4.269, "c": 6.922, "beta": 105.65}, "sites": [["Li", "4i", 0.3167, 0, 0.3928], ["Ca", "2a", 0, 0, 0], ["Br", "4i", 0.1291, 0, 0.4097], ["Br", "4i", 0.3751, 0, 0.0826]], "relaxed_in": "r²SCAN+rVV10", "starting_structure": "a calculated one from the Alexandria database"}, "ground_state": {"method": "r²SCAN+rVV10", "program": "dft", "energy_above_hull_meV_per_atom": 21, "magnetic_order": "none"}, "notes_on_the_results": {"notes": ["Every transition is moved up by 0.58 eV, which makes the least direct gap 5.92 eV, as in HSE06. That is also its band gap.", "The transition across r²SCAN+rVV10's least direct gap, at Γ, is allowed: its Kane energy 2|p|²/m is 2.85 eV, as a mean over polarisations.", "Some polarisation reaches 1 per μm at 5.94 eV, and at 6.21 eV all of them do, a spread of 0.27 eV. The first polarisation lies at 36° from a and the last at 30° from c, 81° apart.", "Up to 13 eV, the mean ε₂, smoothed by 0.1 eV, has peaks of 4.6 at 7.2 eV, 5.2 at 8.8 eV and 3.8 at 11.1 eV.", "Spin–orbit coupling, which is left out, narrows the band gap by 0.09 eV, and may move the onsets by as much."]}, "run_times": {"this_property": ["HSE06 single point with band energies (7 atoms, 36 k-points, bands at 4 k-points): 9 s on 16 vCPUs (Intel Xeon).", "r²SCAN+rVV10 single point with independent-particle optics (7 atoms, 80 k-points, 63 bands, k·p interpolation between the k-points): 16 s on 4 vCPUs (AMD EPYC).", "r²SCAN+rVV10 single point with independent-particle optics (7 atoms, 80 k-points, 1 k-point for the optics, 25 empty bands): 8 s on 4 vCPUs (AMD EPYC).", "Together these used 4.0 vCPU-minutes."]}}